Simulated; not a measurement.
{"formula": "CoRuP", "space_group": "F-43m", "property": "magnetic ground state among collinear orders", "method": {"name": "r²SCAN", "program": "dft", "known_error": "On metals of V to Ni other than oxides and halides in our tests, it told rightly whether a magnet has a net moment or is an antiferromagnet in 82 of 96, made strong magnets' net moments 14% too large on average, and gave moments to 13 of 22 that have no magnetic order. Its competing phases and elements may have used any of our builds. Put on one zero, their energies agreed within 0.13 meV per atom in nine of ten, but about one magnetic run in fifty ended in another state."}, "notes": ["The moments are spins alone, and a site's is that within a sphere whose radius is about 0.4 of its atom's shortest bond.", "r²SCAN puts the magnetic metals Cr, Fe and Co too low in energy beside many of their compounds, so one that has been made can seem unstable, most of all where that element is among its competing phases.", "Plain r²SCAN's moments in the antiferromagnetic metals that we tested were about right where the measured ones are large, but 1 to 2 μB too high where those are about 2 μB or less. Plain r²SCAN also gives moments, small or large, to many metals that have no magnetic order."], "caution": "Some of these results are doubtful; see the notes after them.", "structure": {"cell": {"a": 5.336}, "sites": [["Co", "4a", 0, 0, 0], ["Ru", "4b", 0.5, 0.5, 0.5], ["P", "4c", 0.25, 0.25, 0.25]], "relaxed_in": "r²SCAN", "starting_structure": "a calculated one from the Alexandria database"}, "values": {"magnetic_order": "antiferromagnetic", "kind_of_order_is_decided_in_this_method": false, "net_moment_μB_per_formula_unit": 0.0, "site_moments_μB": {"Co": [0.58, -0.58]}, "list_of_orders": [{"order": "the ground state's order (spins opposed in half of the Co–Co pairs at 3.77 Å)", "energy_meV_per_magnetic_atom": -1.1}, {"order": "parallel spins (0.2 μB on Co)", "energy_meV_per_magnetic_atom": 0}, {"order": "no moments", "energy_meV_per_magnetic_atom": 5.7}]}, "ground_state": {"method": "r²SCAN", "program": "dft", "energy_above_hull_meV_per_atom": 90}, "notes_on_the_results": {"notes": ["By their coarse meshes of k-points, the list's energies can be several meV off.", "The crystal lies 90 meV per atom above another structure of this formula, one built by analogy with a form of FeCoP, in space group Pnma.", "The magnetic order is undecided, since the lowest states are too close to rank with confidence. One of them has a net moment of 0.4 μB per formula unit, and the values are for another. Spins are opposed in half of the Co–Co pairs at 3.77 Å and in all at 5.34 Å. The spins form alternating (111) layers, 3.1 Å apart. DFT often gives a metal weak moments that the real one lacks, so this one's may not be real.", "This is the lowest state found from five collinear starts. The list's distances and energies, per Co, are from rougher runs with fewer k-points, on the structure relaxed from parallel spins. With the two compared states relaxed and with the full k-points, this state lies 2.8 meV per Co below parallel spins.", "In its magnetic order, a distortion strains the crystal by up to 0.6%, which is averaged out in the structure that is given."]}}